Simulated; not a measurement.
{"title": "On β-ZrF₄(100) with one added ZrF₄ unit, one Zr atom takes 2 dmae in exchange for the surface's halide", "sort": "ligand exchange", "process": "A model of a step in thermal atomic layer etching. Materials and reagents are varied systematically, so this pair needn't be a known or workable etch.", "surface": "β-ZrF₄(100) with one added ZrF₄ unit. The reacting atom is the added Zr. As prepared it has 6 F as neighbours, of which 2 F are terminal. But the starting surface here is a rebuilt form that a search found, 0.06 eV below the prepared one in r²SCAN+rVV10, in which the Zr atom has 6 F as neighbours.", "notation": "Each energy is that of its equation's right side less the left, so it's negative where energy is released. What isn't in square brackets is a gas. dmae is 2-dimethylaminoethoxide.", "series": [{"series": "On fluorides and fluorinated surfaces, a metal atom takes 2 dmae in exchange for the surface's halide", "what_changes": "the surface", "here": "β-ZrF₄(100) with one added ZrF₄ unit"}, {"series": "On β-ZrF₄(100) with one added ZrF₄ unit, one Zr atom takes 2 of an anionic ligand in exchange for the surface's halide", "what_changes": "the ligand", "here": "dmae"}, {"series": "On β-ZrF₄(100) with one added ZrF₄ unit, one Zr atom takes one dmae after another", "what_changes": "their number", "here": 2}], "method": {"slab": "The slab was cut from the crystal, at r²SCAN+rVV10's lattice, as a stoichiometric and nonpolar one whose ending the learned potential PET-MAD chose. Both its sides were relaxed in r²SCAN+rVV10 before its lowest atoms were held. One formula unit was then put on top, in the lowest place that the potential found, as a model of a rough surface. A search with that potential then led to a lower form of its top, which DFT confirmed and relaxed. For this record DFT relaxed all but the 54 held atoms of the slab's 165 (Zr₃₃F₁₃₂), in a periodic cell of 12.59 by 12.59 Å at 75° (1.54 nm²) that is 35 Å high.", "dft": "Plane-wave PAW DFT in our DFT code, with a cutoff of 570 eV (around which the plane waves fade out), the Γ point alone, Gaussian smearing of 0.02 eV and a dipole correction. Each gas is one molecule in a box, at the same cutoff. Structures were converged on r²SCAN+rVV10's own forces, to 0.03 eV/Å unless a doubt says otherwise, by our optimiser, in which a learned potential only chooses the next point. Each energy is then a single point with a search for lower electronic states, magnetic ones included. The values in HSE06-D3(BJ), rev-vdW-DF2, RPBE and ωB97M-V are such single points on r²SCAN+rVV10's structures, and not those methods' own minima or saddles. RPBE has no dispersion term, so can put a state that dispersion binds, as it does a large adsorbed molecule, far too high.", "search": "Each changed surface was searched with the potential PET-MAD-S 1.6, learned from r²SCAN without spin, with D3(BJ) added, in 240 to 768 relaxations from random starts, short hot dynamics, ligands placed anew and hops of anions. Only forms in which every ligand is whole and bonded to the reacting atom, and no other metal atom has moved by over 1.6 Å, were counted. Those counts include a deeper search, from new starts and with more moves of anions, for the surface with 2 dmae on its Zr atom and 2 F fewer and the surface without its Zr atom and 4 F. The vacancy was also searched without the limit on moves, which gained 0.1 eV at most. More starts were then made from these states' forms and their relatives' (with other ligands, or more or fewer, on this slab or a like one), and most were first relaxed and ranked with a second learned potential. Such a start led DFT to the given form of [the starting surface]. This record's counts and times leave out that ranking, and the starts that weren't kept. Molecules' shapes and spins were searched with the learned potential OrbMol-v2. DFT relaxed the lowest one or few of each, and its own lowest is given. A lower form may exist.", "crystal": "The bulk crystal is ZrF₄ in the space group C2/c, relaxed in r²SCAN+rVV10, with a 3×3×4 mesh of k-points."}, "known_errors": ["This sort missed our check against the temperatures at which chlorosilanes and TiCl₄ begin to etch fluoride powders, which tests only an order. Over 17 cases, the energy of an atom's whole removal from one flat face in r²SCAN+rVV10 put 28 of 38 like pairs (74%) in the measured order, where the mark was 75% and chance gives 50%. Those cases rest on seven slabs, and no other ligand or sort of surface was tested.", "A search with twice the effort and another seed led DFT to a form of one of the changed surfaces over 0.1 eV lower in 11 of 46 repeated cases (by up to 1.33 eV). Those repeats were made without any deeper search. On halides, slabs with 1.5 to 2.1 times the atoms changed 12 cases' energies by 0.076 eV on average (2.1% of their mean size), and by at most 0.22. VASP, on the same structures and where it found the same total moments, changed 26 cases' energies by 0.035 eV on average (1.3% of their mean size), and by at most 0.18. A finer k-mesh changed 24 cases' energies by 0.007 eV on average (0.2% of their mean size), and by at most 0.08.", "With two or more ligands on the atom, one search alone can miss a far lower form. ", "Molecules and crystals passed our check of the changes between like cases, against measured or tabulated enthalpies, which include the vibrations that these energies lack. r²SCAN+rVV10's mean errors, with their shares of the enthalpies' mean size, were 0.17 eV (5%) for 19 sublimations of halides, 0.10 eV (9%) for 13 gaseous dimers and adducts, 0.31 eV (33%) for 9 gas reactions that each exchange two to four F for Cl (half of it from InF₃ alone) and 0.33 eV (35%) for 4 reactions that form gaseous acetylacetonates. In the first two groups its values mostly lie above the enthalpies. On r²SCAN+rVV10's structures the four shares were 4, 8, 50 and 52% in HSE06-D3(BJ); 11, 10, 39 and 46% in rev-vdW-DF2; 43, 42, 41 and 53% in RPBE; 4, 5, 35 and 24% in ωB97M-V.", "Energies are electronic ones, extrapolated to no smearing, with no zero-point, thermal or entropy terms and no spin–orbit coupling. They hold for this slab and coverage, and the slab's size wasn't varied for this case.", "These are differences between minima. No barrier was calculated, nor any decomposition of the ligands, and each gas is the one written molecule, though some would condense or form larger ones."], "values": [{"quantity": "energy to take up the last ligand from its acid", "definition": "[the surface with 1 dmae on its Zr atom and 1 F fewer] + Hdmae → [the surface with 2 dmae on its Zr atom and 2 F fewer] + HF", "eV": {"r²SCAN+rVV10": -0.65, "HSE06-D3(BJ)": -0.53, "rev-vdW-DF2": -0.38, "RPBE": 1.04, "ωB97M-V": -0.7}, "agreement": "The 4 methods with dispersion agree on the sign, and span 0.32 eV, or 49% of r²SCAN+rVV10's value. RPBE, without dispersion, has the opposite sign to r²SCAN+rVV10."}, {"quantity": "energy for the atom to leave with its ligands", "definition": "[the surface with 2 dmae on its Zr atom and 2 F fewer] → [the surface without its Zr atom and 4 F] + ZrF₂(dmae)₂", "eV": {"r²SCAN+rVV10": 3.51, "HSE06-D3(BJ)": 3.1, "rev-vdW-DF2": 2.69, "RPBE": -0.11, "ωB97M-V": 3.55}, "agreement": "The 4 methods with dispersion agree on the sign, and span 0.86 eV, or 25% of r²SCAN+rVV10's value. RPBE, without dispersion, has the opposite sign to r²SCAN+rVV10."}, {"quantity": "energy for the atom to leave as its plain halide", "definition": "[the starting surface] → [the surface without its Zr atom and 4 F] + ZrF₄", "eV": {"r²SCAN+rVV10": 2.1, "HSE06-D3(BJ)": 1.54, "rev-vdW-DF2": 1.21, "RPBE": -0.87, "ωB97M-V": 2.12}, "agreement": "The 4 methods with dispersion agree on the sign, and span 0.91 eV, or 43% of r²SCAN+rVV10's value. RPBE, without dispersion, has the opposite sign to r²SCAN+rVV10."}, {"quantity": "energy of the whole removal from this site", "definition": "[the starting surface] + 2 Hdmae → [the surface without its Zr atom and 4 F] + ZrF₂(dmae)₂ + 2 HF", "eV": {"r²SCAN+rVV10": 1.8, "HSE06-D3(BJ)": 1.33, "rev-vdW-DF2": 1.08, "RPBE": -0.12, "ωB97M-V": 1.76}, "agreement": "The 4 methods with dispersion agree on the sign, and span 0.72 eV, or 40% of r²SCAN+rVV10's value. RPBE, without dispersion, has the opposite sign to r²SCAN+rVV10."}, {"quantity": "energy of the whole removal from the bulk crystal", "definition": "[one Zr atom's share of the bulk crystal] + 2 Hdmae → ZrF₂(dmae)₂ + 2 HF", "eV": {"r²SCAN+rVV10": 2.3, "HSE06-D3(BJ)": 2.08, "rev-vdW-DF2": 1.75, "RPBE": 1.13, "ωB97M-V": 2.27}, "agreement": "The 4 methods with dispersion agree on the sign, and span 0.55 eV, or 24% of r²SCAN+rVV10's value. RPBE, without dispersion, has the same sign as r²SCAN+rVV10."}], "notes": ["HSE06-D3(BJ), rev-vdW-DF2 and above all RPBE put the prepared surface below the rebuilt one, which shifts their values wherever only one side is rebuilt.", "With 2 dmae, the Zr atom has moved 2.6 Å from its place in the rebuilt surface, and is already partly removed.", "With 2 dmae, a ligand is mainly bonded to a neighbouring Zr atom."], "states": {"about": "All of these are r²SCAN+rVV10's, unless a key names another method. An atom's number is its place in the cell, and a bonded neighbour is any atom within about 1.3 times the sum of the covalent radii. A slab's gap and edges are those of the whole thin slab at its k-points, surface states and underside included, so they aren't the material's own. Where a molecule has no bound empty level, its LUMO is a state of its box. The dipole is the whole cell's, and is positive where its positive end is on top. Numbers differ from state to state. Positions are those of the reacting atom, its ligands and their bonded neighbours, or of the atoms around a vacancy, with the vacuum along +z.", "each": [{"state": "the starting surface", "formula": "Zr₃₃F₁₃₂", "other_starts_relaxed_by_dft_lie_higher_by_eV": [0.06], "bonded_neighbours_Å": {"Zr161": "F164 1.88, F146 2.00, F165 2.04, F162 2.07, F141 2.07, F163 2.08"}, "bonds_that_tie_it_to_the_surface_Å": {"Zr161": [2.0, 2.04, 2.07, 2.07, 2.08]}, "bader_charges_e": {"Zr161": 2.88}, "gap_eV": {"r²SCAN+rVV10": 5.35, "HSE06-D3(BJ)": 6.89}, "band_edges_from_the_vacuum_eV": {"r²SCAN+rVV10": {"highest_filled": -10.2, "lowest_empty": -4.84}, "HSE06-D3(BJ)": {"highest_filled": -11.37, "lowest_empty": -4.48}}, "dipole_e_Å": 0.36, "positions_Å": "F141 9.02 8.54 17.37; F146 10.94 7.50 18.76; Zr161 9.47 8.69 19.39; F162 7.69 9.72 19.18; F163 10.50 10.39 18.79; F164 9.75 8.88 21.24; F165 8.31 7.00 19.41"}, {"state": "the surface with 1 dmae on its Zr atom and 1 F fewer", "formula": "Zr₃₃C₄H₁₀NOF₁₃₁", "other_starts_relaxed_by_dft_lie_higher_by_eV": [0.11, 0.2, 0.31], "bonded_neighbours_Å": {"Zr160": "F161 1.90, F163 1.91, F146 2.05, F164 2.15, O165 2.17, N168 2.35"}, "bonds_that_tie_it_to_the_surface_Å": {"Zr160": [2.05, 2.15]}, "ligands'_bonds_to_metal_atoms_Å": ["dmae: O165–Zr26 2.14, O165–Zr160 2.17, N168–Zr160 2.35"], "rise_from_its_starting_place_Å": 0.66, "bader_charges_e": {"Zr160": 2.76, "O165": -1.22, "N168": -1.11, "sum over the ligands": -0.46}, "gap_eV": {"r²SCAN+rVV10": 3.98, "HSE06-D3(BJ)": 5.1}, "dipole_e_Å": 1.25}, {"state": "the surface with 2 dmae on its Zr atom and 2 F fewer", "formula": "Zr₃₃C₈H₂₀N₂O₂F₁₃₀", "other_starts_relaxed_by_dft_lie_higher_by_eV": [0.1, 0.18, 0.3, 0.42, 0.54], "bonded_neighbours_Å": {"Zr159": "F160 1.93, F162 1.94, F161 2.13, F163 2.21, O180 2.19, N183 2.38, N167 2.40"}, "bonds_that_tie_it_to_the_surface_Å": {"Zr159": [2.13, 2.21]}, "ligands'_bonds_to_metal_atoms_Å": ["dmae: O164–Zr23 1.89, N167–Zr159 2.40", "dmae: O180–Zr21 2.14, O180–Zr159 2.19, N183–Zr159 2.38"], "rise_from_its_starting_place_Å": 1.38, "bader_charges_e": {"Zr159": 2.73, "O164": -1.18, "N167": -1.09, "O180": -1.22, "N183": -1.1, "sum over the ligands": -0.86}, "gap_eV": {"r²SCAN+rVV10": 3.54, "HSE06-D3(BJ)": 4.63}, "band_edges_from_the_vacuum_eV": {"r²SCAN+rVV10": {"highest_filled": -6.64, "lowest_empty": -3.11}, "HSE06-D3(BJ)": {"highest_filled": -7.36, "lowest_empty": -2.73}}, "dipole_e_Å": 1.81, "positions_Å": "Zr21 5.78 9.58 17.61; Zr23 11.18 11.25 17.05; Zr159 7.22 8.74 20.77; F160 6.78 10.26 21.87; F161 7.53 9.60 18.85; F162 8.10 7.52 21.99; F163 7.70 7.03 19.45; O164 11.18 11.40 18.93; C165 10.71 11.81 20.19; C166 9.36 11.18 20.50; N167 9.38 9.76 20.97; C168 10.25 8.90 20.15; C169 9.84 9.72 22.37; H170 10.59 12.89 20.19; H171 11.47 11.56 20.95; H172 8.76 11.24 19.59; H173 8.85 11.76 21.27; H174 9.94 8.94 19.11; H175 10.18 7.87 20.51; H176 11.30 9.21 20.20; H177 10.83 10.19 22.47; H178 9.13 10.26 23.00; H179 9.90 8.69 22.70; O180 5.36 9.02 19.63; C181 4.08 8.60 20.13; C182 4.20 8.51 21.63; N183 5.42 7.77 22.00; C184 5.64 7.87 23.45; C185 5.31 6.34 21.62; H186 3.32 9.34 19.87; H187 3.81 7.65 19.68; H188 3.31 8.03 22.06; H189 4.30 9.51 22.06; H190 4.78 7.45 23.99; H191 5.77 8.92 23.72; H192 6.54 7.31 23.71; H193 6.25 5.84 21.85; H194 4.49 5.87 22.17; H195 5.11 6.23 20.55"}, {"state": "Hdmae", "formula": "C₄H₁₁NO", "bonded_neighbours_Å": {"H1": "O2 0.97"}, "bader_charges_e": {"H1": 0.57, "O2": -1.14, "N5": -1.05}}, {"state": "HF", "formula": "HF", "bonded_neighbours_Å": {"H1": "F2 0.92"}, "bader_charges_e": {"H1": 0.72, "F2": -0.72}}, {"state": "the surface without its Zr atom and 4 F", "formula": "Zr₃₂F₁₂₈", "other_starts_relaxed_by_dft_lie_higher_by_eV": [0.28], "bonded_neighbours_Å": {"F141": "Zr21 1.88", "F160": "Zr23 1.87", "Zr21": "F141 1.88, F142 1.91, F114 2.12, F111 2.14, F127 2.17, F110 2.21, F128 2.25", "Zr30": "F147 1.87, F128 2.02, F117 2.04, F134 2.04, F139 2.05, F109 2.12", "Zr26": "F148 1.87, F118 2.07, F122 2.08, F120 2.08, F125 2.10, F126 2.15, F121 2.20", "Zr22": "8 F at 2.07 to 2.14"}, "gap_eV": {"r²SCAN+rVV10": 5.56, "HSE06-D3(BJ)": 7.06}, "dipole_e_Å": 0.02, "positions_Å": "Zr21 5.99 9.62 17.95; Zr22 8.85 8.41 15.14; Zr26 12.36 7.21 17.04; Zr30 7.30 5.73 17.91; F141 6.92 10.15 19.50; F160 11.33 11.30 18.92"}, {"state": "ZrF₂(dmae)₂", "formula": "ZrC₈H₂₀N₂O₂F₂", "other_starts_relaxed_by_dft_lie_higher_by_eV": [0.05], "bonded_neighbours_Å": {"Zr1": "F3 1.94, F2 1.96, O4 1.99, O20 2.00, N23 2.52, N7 2.53"}, "bader_charges_e": {"Zr1": 2.67, "F2": -0.75, "F3": -0.73, "O4": -1.21, "N7": -1.08, "O20": -1.22, "N23": -1.08}, "homo_lumo_gap_eV": {"r²SCAN+rVV10": 5.46, "HSE06-D3(BJ)": 6.37}, "positions_Å": "Zr1 10.37 9.39 9.03; F2 9.83 10.52 10.54; F3 11.28 7.90 9.87; O4 11.99 10.12 8.13; C5 12.07 11.11 7.14; C6 10.66 11.44 6.66; N7 9.75 11.53 7.82; C8 10.08 12.70 8.64; C9 8.37 11.62 7.36; H10 12.67 10.76 6.29; H11 12.57 12.00 7.54; H12 10.29 10.62 6.04; H13 10.64 12.36 6.06; H14 10.01 13.63 8.05; H15 11.09 12.61 9.05; H16 9.39 12.75 9.48; H17 8.20 12.52 6.75; H18 8.12 10.74 6.78; H19 7.71 11.68 8.23; O20 9.32 8.61 7.52; C21 8.27 7.69 7.58; C22 8.20 7.10 8.98; N23 8.38 8.18 9.97; C24 7.21 9.06 10.01; C25 8.63 7.64 11.31; H26 8.41 6.89 6.85; H27 7.31 8.18 7.32; H28 9.04 6.41 9.12; H29 7.26 6.55 9.15; H30 7.03 9.49 9.02; H31 7.41 9.87 10.71; H32 6.31 8.52 10.32; H33 7.76 7.07 11.67; H34 9.50 6.99 11.27; H35 8.83 8.46 11.99"}, {"state": "ZrF₄", "formula": "ZrF₄", "bonded_neighbours_Å": {"Zr1": "F5 1.90, F3 1.90, F2 1.90, F4 1.90"}, "bader_charges_e": {"Zr1": 2.75, "F5": -0.69}}]}, "run_times": ["r²SCAN+rVV10 relaxation in our DFT code, with the learned potential PET-MAD choosing the steps, 16 runs (160 to 195 atoms): 61 to 617 s each on 16 vCPUs (AMD EPYC, AMD EPYC 9755, Intel Xeon).", "r²SCAN+rVV10 single point in our DFT code, with a search for lower electronic states, 16 runs (160 to 195 atoms): 142 to 440 s each on 16 vCPUs (AMD EPYC, AMD EPYC 9755, Intel Xeon, Intel Xeon 6975P-C).", "search for low forms with the learned potential PET-MAD and D3(BJ), 7 runs (160 to 195 atoms): 2,609 to 8,428 s each on 16 vCPUs (AMD EPYC, Intel Xeon).", "search for low forms with the learned potential PET-MAD and D3(BJ) (165 atoms): 3,458 s on 32 vCPUs (AMD EPYC).", "rev-vdW-DF2 single point in our DFT code, with a search for lower electronic states, 5 runs (160 to 195 atoms): 87 to 187 s each on 16 vCPUs (AMD EPYC, AMD EPYC 9755, Intel Xeon).", "RPBE single point in our DFT code, with a search for lower electronic states, 5 runs (160 to 195 atoms): 77 to 201 s each on 16 vCPUs (AMD EPYC, AMD EPYC 9755, Intel Xeon).", "HSE06-D3(BJ) single point in our DFT code, with a search for lower electronic states, 3 runs (165 to 195 atoms): 23 to 30 s each on one H100.", "ωB97M-V single point in our DFT code, with a search for lower electronic states, 3 runs (165 to 195 atoms): 79 to 91 s each on one H100.", "search for a molecule's low forms with the learned potential OrbMol-v2, 4 runs (2 to 35 atoms): 13 to 103 s each on 8 vCPUs (AMD EPYC, Intel Xeon).", "r²SCAN+rVV10 relaxation of a molecule in our DFT code, with the learned potential OrbMol-v2 choosing the steps, 5 runs (2 to 35 atoms): 12 to 97 s each on 16 vCPUs (AMD EPYC, Intel Xeon).", "r²SCAN+rVV10 single point of a molecule in our DFT code, with a search for lower electronic states, 3 runs (2 to 17 atoms): 32 to 51 s each on 8 vCPUs (AMD EPYC).", "rev-vdW-DF2 single point of a molecule in our DFT code, with a search for lower electronic states, 3 runs (2 to 17 atoms): 18 to 31 s each on 8 vCPUs (AMD EPYC).", "RPBE single point of a molecule in our DFT code, with a search for lower electronic states, 3 runs (2 to 17 atoms): 9 to 18 s each on 8 vCPUs (AMD EPYC).", "HSE06-D3(BJ) single point of a molecule in our DFT code, with a search for lower electronic states, 2 runs (5 to 17 atoms): 12 to 17 s each on one H200.", "ωB97M-V single point of a molecule in our DFT code, with a search for lower electronic states, 2 runs (5 to 17 atoms): 14 to 19 s each on one H200.", "HSE06-D3(BJ) single point of a molecule in our DFT code, with a search for lower electronic states (2 atoms): 19 s on 8 vCPUs (AMD EPYC).", "ωB97M-V single point of a molecule in our DFT code, with a search for lower electronic states (2 atoms): 66 s on 8 vCPUs (AMD EPYC).", "HSE06-D3(BJ) single point in our DFT code, with a search for lower electronic states, 2 runs (160 atoms): 21 to 22 s each on one H200.", "ωB97M-V single point in our DFT code, with a search for lower electronic states, 2 runs (160 atoms): 59 to 61 s each on one H200.", "r²SCAN+rVV10 single point of a molecule in our DFT code, with a search for lower electronic states, 2 runs (35 atoms): 110 to 199 s each on 16 vCPUs (AMD EPYC, Intel Xeon).", "rev-vdW-DF2 single point of a molecule in our DFT code, with a search for lower electronic states (35 atoms): 43 s on 16 vCPUs (AMD EPYC).", "RPBE single point of a molecule in our DFT code, with a search for lower electronic states (35 atoms): 40 s on 16 vCPUs (Intel Xeon).", "HSE06-D3(BJ) single point of a molecule in our DFT code, with a search for lower electronic states (35 atoms): 176 s on 16 vCPUs (Intel Xeon).", "ωB97M-V single point of a molecule in our DFT code, with a search for lower electronic states (35 atoms): 500 s on 16 vCPUs (Intel Xeon).", "r²SCAN+rVV10 single point of the bulk crystal in our DFT code, with a search for lower electronic states (30 atoms): 18 s on 16 vCPUs (AMD EPYC).", "rev-vdW-DF2 single point of the bulk crystal in our DFT code, with a search for lower electronic states (30 atoms): 11 s on 16 vCPUs (AMD EPYC).", "RPBE single point of the bulk crystal in our DFT code, with a search for lower electronic states (30 atoms): 10 s on 16 vCPUs (AMD EPYC).", "HSE06-D3(BJ) single point of the bulk crystal in our DFT code, with a search for lower electronic states (30 atoms): 23 s on one H200.", "ωB97M-V single point of the bulk crystal in our DFT code, with a search for lower electronic states (30 atoms): 36 s on one H200."]}